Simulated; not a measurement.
{"formula": "Li8PbO6", "space_group": "R-3", "property": "surface energy and band edges", "of": {"face": "(2 -1 -1 6)", "termination": "O, with Li3O2 at 0.17 Å beneath it as cut"}, "method": {"name": "r²SCAN on a slab, with HSE06 for the band edges that are marked so", "program": "dft", "known_error": "In our tests on ten faces, ionisation energies were on average 0.4 eV off in HSE06 and 0.8 in r²SCAN, and up to 1.1 and 1.7 too low (MgO), and seven faces' affinities 0.3 and 0.4 eV off on average, and up to 0.9 and 1.2; the surface energy is untested."}, "notes": ["The band edges are the crystal's own, and leave out the face's states in the gap.", "The cut breaks 19.3 Li–O (1.87 to 2.12 Å) and 2.8 Pb–O (2.19 Å) bonds per nm², besides 2.8 Li–O (2.49 Å) contacts, for the two new faces together.", "The slab is bare and stoichiometric. A learned potential (PET-OMat) chose its cut and starting positions, from which r²SCAN relaxed it, with its middle held. A reconstruction may have been missed.", "The remaining notes are on the crystal's structure and ground state.", "The gap in r²SCAN is typically 20 to 30% too narrow, by our tests."], "structure": {"cell": {"a": 5.521, "c": 15.626}, "sites": [["Li", "6c", 0, 0, 0.3491], ["Li", "18f", 0.0199, 0.3712, 0.8787], ["Pb", "3a", 0, 0, 0], ["O", "18f", 0.0083, 0.3559, 0.7507]], "relaxed_in": "r²SCAN", "starting_structure": "a measured one from the Crystallography Open Database", "slab": {"atoms": 135, "thickness_A": 17.0, "surface_cell": {"a": 8.23, "b": 9.56, "gamma": 112.8}}}, "values": {"surface_energy_J_per_m2": 0.92, "ionisation_energy_eV": 5.45, "electron_affinity_eV": 2.35, "ionisation_energy_hse06_eV": 6.09, "electron_affinity_hse06_eV": 2.01, "gap_at_face_eV": 2.37, "filled_surface_states_above_valence_top_eV": 0.34, "empty_surface_states_below_conduction_bottom_eV": 0.39, "tensile_surface_stress_averaged_over_directions_N_per_m": 0.5, "outer_atoms_move_out_from_slab_middle_A": {"O": -0.25}}, "ground_state": {"method": "r²SCAN", "program": "dft", "energy_above_hull_meV_per_atom": 0, "magnetic_order": "none"}, "notes_on_the_results": {"notes": ["The values leave out spin–orbit coupling, which takes the crystal's gap from 3.10 to 3.12 eV, and can move both band edges."]}, "run_times": {"this_property": ["The learned potential PET-OMat, first guess at the structure, which DFT may not use (15 atoms): 10 s on 4 vCPUs (Intel Xeon).", "The learned potential PET-OMat, screening and relaxations of candidate slabs, 3 runs (at most 128 atoms): from 79 s (1 face) to 6.7 min (14 faces) on 16 vCPUs, summing to 9.6 min.", "r²SCAN relaxation in a fixed cell (30 atoms, 9 k-points, cell with vacuum, 5 steps): 14 s on 4 vCPUs (Intel Xeon 6975P-C).", "r²SCAN relaxation in a fixed cell, 5 runs (cell with vacuum): from 11 s (45 atoms, 9 k-points, 5 steps) to 60 s (135 atoms, 4 k-points, 6 steps) on 16 vCPUs (Intel Xeon), summing to 3.1 min.", "r²SCAN single point, 6 runs: from 6 s (15 atoms, 80 k-points) to 21 s (45 atoms, 16 k-points, cell with vacuum) on 4 vCPUs (Intel Xeon), summing to 79 s.", "r²SCAN single point, 6 runs (cell with vacuum): from 20 s (75 atoms, 12 k-points) to 77 s (120 atoms, 12 k-points) on 16 vCPUs (Intel Xeon), summing to 3.5 min.", "r²SCAN single point with band energies, 3 runs (cell with vacuum): from 13 s (45 atoms, 16 k-points, bands at 14 k-points) to 2.4 min (135 atoms, 9 k-points, bands at 17 k-points) on 16 vCPUs (Intel Xeon), summing to 4.1 min.", "r²SCAN single point with band energies, 2 runs (15 atoms, bands at 1 k-point): 5 s (50 k-points) and 5 s (4×4×4 k-mesh) on 4 vCPUs (Intel Xeon).", "HSE06 single point with band energies (15 atoms, 50 k-points, bands at 2 k-points): 24 s on 16 vCPUs (Intel Xeon).", "HSE06 single point, 3 runs (cell with vacuum): from 27 s (30 atoms, 9 k-points) to 70 s (90 atoms, 4 k-points) on 16 vCPUs (Intel Xeon), summing to 2.4 min.", "Together these used 6.3 vCPU-hours.", "These runs were for 3 cuts of its faces together."]}}